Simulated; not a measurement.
{"series": "Wet etching by water, with 6 further water molecules: Si(OH)₃ bound to N", "what_changes": "the group that leaves", "about": "These values are gathered from the members' own records, and the series may have further members that aren't given here. A pair of members is compared in the methods that have both. The methods disagree on it if two put it in opposite orders, each by more than any stated margin, and it's otherwise too close to tell if one is within that margin. Signs are counted likewise. A percentage is null where the mean size is within the margin. Agreement between methods doesn't show that they're right.", "quantities": [{"quantity": "the free-energy barrier at 25 °C, in kJ/mol, as the largest rise from the separate reactants, their complex or an intermediate", "methods_and_checks": ["Each cluster is a free molecule, whose name gives the bond that breaks after a dash, or as atoms 1 and 2 of its SMILES, and one step's rate isn't a film's etch rate. The functionals' values are def2-TZVPD single points by PySCF 2.15.1, in SMD water unless another continuum is named, on B3LYP-D4's structures, which a learned potential proposed, and with B3LYP-D4's vibrations. Any CCSD(T) is Psi4 1.11's DLPNO, with MP2's correction to the basis limit and ωB97M-V's solvation. The separate reactants are the cluster alone, and the etchant with its waters, each at 1 mol/L but for water, which is pure. Every method's barrier is along the path whose top is the lowest found by ωB97M-V, though it may start from a minimum beside that path, and every method's highest free energy is on that same path, which needn't be the lowest by the other methods. These calculations missed their check against measurements. ωB97M-V's barriers are 13 kJ/mol (17%) off on average for molecules in water, and order 49 of 53 clearly different pairs rightly, but its differences are about as far off as the measured ones are large. Against films' etch rates it's 27 kJ/mol (30%) off for Si, Ge and their compounds, and 44 (54%) too low for metals' oxides. It orders only 24 of 35 clear pairs of films rightly, and wrongly makes nitride faster than silica in dilute HF, and Ge slower than Si in H₂O₂."], "members": [{"member": "Si(OH)₃–NH₂", "note": "Associative.", "ωB97M-V": 49.6, "PBE0-D3(BJ)": 39.5, "r²SCAN-D4": 32.0, "LC-ωPBE-D3(BJ)": 44.2, "ωB97M-V in C-PCM": 52.2}, {"member": "Si(OH)₃–NHSiH₃", "note": "Associative.", "ωB97M-V": 71.1, "PBE0-D3(BJ)": 68.2, "r²SCAN-D4": 59.8, "LC-ωPBE-D3(BJ)": 70.9, "ωB97M-V in C-PCM": 78.4}], "agreement": {"margin": 4.0, "all methods": {"on_each_member's_sign": {"agree": 2, "disagree": 0}, "on_each_pair's_order": {"agree": 1, "disagree": 0}}, "PBE0-D3(BJ) against ωB97M-V": {"on_each_member's_sign": {"agree": 2, "disagree": 0}, "on_each_pair's_order": {"agree": 1, "disagree": 0}, "mean_difference": -6.5, "mean_absolute_difference_as_percent_of_the_mean_size": 10.8, "mean_absolute_difference_in_changes_between_members_as_percent_of_their_mean_size": 33.5}, "r²SCAN-D4 against ωB97M-V": {"on_each_member's_sign": {"agree": 2, "disagree": 0}, "on_each_pair's_order": {"agree": 1, "disagree": 0}, "mean_difference": -14.4, "mean_absolute_difference_as_percent_of_the_mean_size": 23.9, "mean_absolute_difference_in_changes_between_members_as_percent_of_their_mean_size": 29.3}, "LC-ωPBE-D3(BJ) against ωB97M-V": {"on_each_member's_sign": {"agree": 2, "disagree": 0}, "on_each_pair's_order": {"agree": 1, "disagree": 0}, "mean_difference": -2.8, "mean_absolute_difference_as_percent_of_the_mean_size": 4.6, "mean_absolute_difference_in_changes_between_members_as_percent_of_their_mean_size": 24.2}, "ωB97M-V in C-PCM against ωB97M-V": {"on_each_member's_sign": {"agree": 2, "disagree": 0}, "on_each_pair's_order": {"agree": 1, "disagree": 0}, "mean_difference": 4.95, "mean_absolute_difference_as_percent_of_the_mean_size": 8.2, "mean_absolute_difference_in_changes_between_members_as_percent_of_their_mean_size": 21.9}}}, {"quantity": "the path's highest free energy above the separate reactants at 25 °C, in kJ/mol", "methods_and_checks": ["Each cluster is a free molecule, whose name gives the bond that breaks after a dash, or as atoms 1 and 2 of its SMILES, and one step's rate isn't a film's etch rate. The functionals' values are def2-TZVPD single points by PySCF 2.15.1, in SMD water unless another continuum is named, on B3LYP-D4's structures, which a learned potential proposed, and with B3LYP-D4's vibrations. Any CCSD(T) is Psi4 1.11's DLPNO, with MP2's correction to the basis limit and ωB97M-V's solvation. The separate reactants are the cluster alone, and the etchant with its waters, each at 1 mol/L but for water, which is pure. Every method's barrier is along the path whose top is the lowest found by ωB97M-V, though it may start from a minimum beside that path, and every method's highest free energy is on that same path, which needn't be the lowest by the other methods. These calculations missed their check against measurements. ωB97M-V's barriers are 13 kJ/mol (17%) off on average for molecules in water, and order 49 of 53 clearly different pairs rightly, but its differences are about as far off as the measured ones are large. Against films' etch rates it's 27 kJ/mol (30%) off for Si, Ge and their compounds, and 44 (54%) too low for metals' oxides. It orders only 24 of 35 clear pairs of films rightly, and wrongly makes nitride faster than silica in dilute HF, and Ge slower than Si in H₂O₂."], "members": [{"member": "Si(OH)₃–NH₂", "ωB97M-V": 49.6, "PBE0-D3(BJ)": 39.4, "r²SCAN-D4": 26.9, "LC-ωPBE-D3(BJ)": 44.2, "ωB97M-V in C-PCM": 52.2}, {"member": "Si(OH)₃–NHSiH₃", "ωB97M-V": 71.1, "PBE0-D3(BJ)": 68.2, "r²SCAN-D4": 59.8, "LC-ωPBE-D3(BJ)": 70.9, "ωB97M-V in C-PCM": 78.4}], "agreement": {"margin": 4.0, "all methods": {"on_each_member's_sign": {"agree": 2, "disagree": 0}, "on_each_pair's_order": {"agree": 1, "disagree": 0}}, "PBE0-D3(BJ) against ωB97M-V": {"on_each_member's_sign": {"agree": 2, "disagree": 0}, "on_each_pair's_order": {"agree": 1, "disagree": 0}, "mean_difference": -6.55, "mean_absolute_difference_as_percent_of_the_mean_size": 10.9, "mean_absolute_difference_in_changes_between_members_as_percent_of_their_mean_size": 34.0}, "r²SCAN-D4 against ωB97M-V": {"on_each_member's_sign": {"agree": 2, "disagree": 0}, "on_each_pair's_order": {"agree": 1, "disagree": 0}, "mean_difference": -17.0, "mean_absolute_difference_as_percent_of_the_mean_size": 28.2, "mean_absolute_difference_in_changes_between_members_as_percent_of_their_mean_size": 53.0}, "LC-ωPBE-D3(BJ) against ωB97M-V": {"on_each_member's_sign": {"agree": 2, "disagree": 0}, "on_each_pair's_order": {"agree": 1, "disagree": 0}, "mean_difference": -2.8, "mean_absolute_difference_as_percent_of_the_mean_size": 4.6, "mean_absolute_difference_in_changes_between_members_as_percent_of_their_mean_size": 24.2}, "ωB97M-V in C-PCM against ωB97M-V": {"on_each_member's_sign": {"agree": 2, "disagree": 0}, "on_each_pair's_order": {"agree": 1, "disagree": 0}, "mean_difference": 4.95, "mean_absolute_difference_as_percent_of_the_mean_size": 8.2, "mean_absolute_difference_in_changes_between_members_as_percent_of_their_mean_size": 21.9}}}, {"quantity": "the free energy of the whole reaction with the neutral reagent, between separate molecules with no explicit water at 25 °C, in kJ/mol", "methods_and_checks": ["Each cluster is a free molecule, whose name gives the bond that breaks after a dash, or as atoms 1 and 2 of its SMILES, and one step's rate isn't a film's etch rate. The functionals' values are def2-TZVPD single points by PySCF 2.15.1, in SMD water unless another continuum is named, on B3LYP-D4's structures, which a learned potential proposed, and with B3LYP-D4's vibrations. Any CCSD(T) is Psi4 1.11's DLPNO, with MP2's correction to the basis limit and ωB97M-V's solvation. The separate reactants are the cluster alone, and the etchant with its waters, each at 1 mol/L but for water, which is pure.", "Against eight measured equilibria, ωB97M-V's net reactions are 28 kJ/mol (109%) too favourable for the four in which HF replaces a borate's OH, and 6 (47%) off on average for the rest."], "members": [{"member": "Si(OH)₃–NH₂", "ωB97M-V": -44.4, "PBE0-D3(BJ)": -42.2, "r²SCAN-D4": -47.3, "LC-ωPBE-D3(BJ)": -41.1, "CCSD(T)": -44.9, "ωB97M-V in C-PCM": -50.0}, {"member": "Si(OH)₃–NHSiH₃", "ωB97M-V": -37.4, "PBE0-D3(BJ)": -35.2, "r²SCAN-D4": -40.4, "LC-ωPBE-D3(BJ)": -33.6, "CCSD(T)": -36.3, "ωB97M-V in C-PCM": -41.5}], "agreement": {"margin": 4.0, "all methods": {"on_each_member's_sign": {"agree": 2, "disagree": 0}, "on_each_pair's_order": {"agree": 1, "disagree": 0}}, "PBE0-D3(BJ) against ωB97M-V": {"on_each_member's_sign": {"agree": 2, "disagree": 0}, "on_each_pair's_order": {"agree": 1, "disagree": 0}, "mean_difference": 2.2, "mean_absolute_difference_as_percent_of_the_mean_size": 5.4, "mean_absolute_difference_in_changes_between_members_as_percent_of_their_mean_size": 0.0}, "r²SCAN-D4 against ωB97M-V": {"on_each_member's_sign": {"agree": 2, "disagree": 0}, "on_each_pair's_order": {"agree": 1, "disagree": 0}, "mean_difference": -2.95, "mean_absolute_difference_as_percent_of_the_mean_size": 7.2, "mean_absolute_difference_in_changes_between_members_as_percent_of_their_mean_size": 1.4}, "LC-ωPBE-D3(BJ) against ωB97M-V": {"on_each_member's_sign": {"agree": 2, "disagree": 0}, "on_each_pair's_order": {"agree": 1, "disagree": 0}, "mean_difference": 3.55, "mean_absolute_difference_as_percent_of_the_mean_size": 8.7, "mean_absolute_difference_in_changes_between_members_as_percent_of_their_mean_size": 7.1}, "CCSD(T) against ωB97M-V": {"on_each_member's_sign": {"agree": 2, "disagree": 0}, "on_each_pair's_order": {"agree": 1, "disagree": 0}, "mean_difference": 0.3, "mean_absolute_difference_as_percent_of_the_mean_size": 2.0, "mean_absolute_difference_in_changes_between_members_as_percent_of_their_mean_size": 22.9}, "ωB97M-V in C-PCM against ωB97M-V": {"on_each_member's_sign": {"agree": 2, "disagree": 0}, "on_each_pair's_order": {"agree": 1, "disagree": 0}, "mean_difference": -4.85, "mean_absolute_difference_as_percent_of_the_mean_size": 11.9, "mean_absolute_difference_in_changes_between_members_as_percent_of_their_mean_size": 21.4}}}]}